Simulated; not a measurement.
{"formula": "Ru5GeSi4", "space_group": "P4/mmm", "property": "Bader charges", "method": {"name": "r²SCAN, with Bader's analysis of the density", "program": "our DFT code", "known_error": "In our tests on over 100 crystals, our DFT code's and VASP's mean charges of an element differed by 0.01 e in the median, and by about 0.3 e at most, in perchlorates, where our DFT code's match a calculation with all the electrons."}, "notes": ["Sites are numbered by element in the order of the structure's list, and are given only where an element's atoms differ by 0.05 e or more.", "A Bader charge is not an oxidation state: in a salt it's usually smaller, and in an alloy it also counts how the atoms share the space.", "Our own script averages the atoms' charges, and gives any maximum of the density on a bond between two like atoms of a non-metal or metalloid to those atoms.", "Electrons between the atoms, as in an electride, count as an atom's unless the density has a maximum there."], "values": {"mean_charges_e": {"Ru": -0.69, "Ge": 0.38, "Si": 0.77}, "charges_of_unlike_sites_e": {"Ru1": -0.75, "Ru2": -0.76, "Ru3": -0.6}, "mean_basin_volumes_Å3": {"Ru": 15.1, "Ge": 11.7, "Si": 9.7}}, "structure": {"cell": {"a": 2.929, "c": 14.698}, "sites": [["Ru", "1a", 0, 0, 0], ["Ru", "2g", 0, 0, 0.1974], ["Ru", "2g", 0, 0, 0.3943], ["Ge", "1d", 0.5, 0.5, 0.5], ["Si", "2h", 0.5, 0.5, 0.099], ["Si", "2h", 0.5, 0.5, 0.297]], "relaxed_in": "r²SCAN", "starting_structure": "a calculated one from the Alexandria database"}, "ground_state": {"method": "r²SCAN", "program": "our DFT code", "energy_above_hull_meV_per_atom": 25, "magnetic_order": "none"}, "run_times": {"this_property": ["Our DFT code, r²SCAN single point with Bader charges (10 atoms, 676 k-points): 24 s on 4 vCPUs (AMD EPYC)."]}}